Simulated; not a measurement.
{"formula": "La4N2Se3", "space_group": "C2/c", "property": "large polarons", "method": {"name": "r²SCAN+rVV10, by Fröhlich's model and Feynman's solution of it, from the band masses, the Born charges and the vibrations at Γ, with the response to a field in r²SCAN", "program": "dft", "known_error": "In our tests on six simple semiconductors and halides, the electrons' coupling lay within 20% of the value that follows from measurements in five (listed by Devreese, arXiv:cond-mat/0004497) and was half of it in CuCl (whose measured phonon we took from memory), and holes, edges of d or f bands and compounds of Pb, Bi or Po weren't tested."}, "notes": ["Spin–orbit coupling is left out. Where an edge is made of the levels of Se, other than s levels, it can change that carrier's mass severalfold, and the other values change with the mass.", "Masses are in electron masses, at the polar phonons' energy from each band edge, and α is the Fröhlich coupling. The model leaves out short-range forces, which can trap a carrier whatever its α.", "Here k is in the reciprocal vectors of the cell that is given.", "The remaining notes are on the crystal's structure and ground state.", "The gap in r²SCAN+rVV10 is typically 20 to 30% too narrow, by our tests."], "structure": {"cell": {"a": 13.347, "b": 10.342, "c": 6.57, "beta": 89.96}, "sites": [["La", "8f", 0.1255, 0.1816, 0.0295], ["La", "8f", 0.1647, 0.422, 0.5741], ["N", "8f", 0.2058, 0.3745, 0.9164], ["Se", "4e", 0, 0.4031, 0.25], ["Se", "8f", 0.1162, 0.1308, 0.5356]], "relaxed_in": "r²SCAN+rVV10", "starting_structure": "a calculated one from the Materials Project"}, "values": {"electron_frohlich_coupling": 1.9, "electron_polaron_binding_meV": 75, "electron_polaron_mass_m_e": 1.5, "hole_frohlich_coupling": null, "hole_polaron_binding_meV": null, "hole_polaron_mass_m_e": null, "mean_longitudinal_polar_phonon_meV": 38}, "ground_state": {"method": "r²SCAN+rVV10", "program": "dft", "energy_above_hull_meV_per_atom": 0, "magnetic_order": "none"}, "notes_on_the_results": {"notes": ["ε∞ is 6.79 and ε₀ is 19.0, and 1/ε∞ − 1/ε₀, as a mean over directions, is 0.0940. The longitudinal polar modes that screen most lie between 17 and 65 meV. One mean stands for them only roughly.", "Electrons, at a point near k = (0, 0.44, 0): the conductivity mass is 0.98, and α uses ⟨√m⟩² = 1.1. Summed over the polar modes, α is 1.90, and with a mean phonon of 39 meV the length √(ħ/2mω) is 9.6 Å. The polaron is bound by 75.4 meV, and its mass is 1.5. With the band's anisotropy, the coupling is taken to add to the polaron's mass as α = 2.13 would in a round band. By direction and band, the masses run from about 0.70 to 2.9 or more, so one mass stands for them only roughly. At 0.27 Å⁻¹ from this edge the band is still within 0.02 eV of it, where even the heaviest fitted mass would put it 0.10 eV away. So these carriers are heavier along that way than the model takes them to be, and their values are rough.", "Holes, at a point near k = (0.78, 0.31, −0.07): the conductivity mass is 1.3, and α uses ⟨√m⟩² = 1.5. Summed over the polar modes, α is 2.26, and with a mean phonon of 38 meV the length √(ħ/2mω) is 8.3 Å. The polaron is bound by 88.0 meV, and its mass is 2.1. With the band's anisotropy, the coupling is taken to add to the polaron's mass as α = 2.54 would in a round band. By direction and band, the masses run from about 0.72 to 3.3 or more, so one mass stands for them only roughly. None of these numbers for the holes counts as a value, since in r²SCAN+rVV10 another valley at the zone-boundary point k = (0.5, 0.5, 0.5), or a flat stretch of the band, lies within 0.05 eV of their edge, and the model leaves that out."]}, "run_times": {"this_property": ["r²SCAN+rVV10 finite-difference Γ-point phonons with their ground state (18 atoms, 32 k-points): 4.5 min on 16 vCPUs (AMD EPYC).", "r²SCAN DFPT permittivity and Born charges with their ground state (18 atoms, 32 k-points, further k-points of its own for the field's response): 44 s on 16 vCPUs (AMD EPYC).", "r²SCAN+rVV10 single point with band energies, 4 runs (18 atoms, 24 k-points): from 16 s (bands at 16 k-points) to 59 s (bands at 197 k-points) on 16 vCPUs (AMD EPYC), summing to 2.5 min.", "r²SCAN+rVV10 single point with band energies, 3 runs (18 atoms, 24 k-points): from 14 s (bands at 1 k-point) to 19 s (bands at 6 k-points) on 4 vCPUs (AMD EPYC), summing to 50 s.", "Together these used 2.1 vCPU-hours."]}}